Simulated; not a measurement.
{"formula": "RbBrF6", "space_group": "R-3m", "property": "large polarons", "method": {"name": "r²SCAN, by Fröhlich's model and Feynman's solution of it, from the band masses, the Born charges and the vibrations at Γ", "program": "dft", "known_error": "In our tests on six simple semiconductors and halides, the electrons' coupling lay within 20% of the value that follows from measurements in five (listed by Devreese, arXiv:cond-mat/0004497) and was half of it in CuCl (whose measured phonon we took from memory), and holes, edges of d or f bands and compounds of Pb, Bi or Po weren't tested."}, "notes": ["Spin–orbit coupling is left out. Where an edge is made of the levels of Br, other than s levels, it can change that carrier's mass severalfold, and the other values change with the mass.", "Masses are in electron masses, at the polar phonons' energy from each band edge, and α is the Fröhlich coupling. The model leaves out short-range forces, which can trap a carrier whatever its α.", "Here k is in the reciprocal vectors of the cell that is given.", "The remaining notes are on the crystal's structure and ground state.", "The gap of a halide in r²SCAN is typically 25 to 35% too narrow, by our tests."], "caution": "Some of these results are doubtful; see the notes after them.", "values": {"electron_frohlich_coupling": null, "electron_polaron_binding_meV": null, "electron_polaron_mass_m_e": null, "hole_frohlich_coupling": null, "hole_polaron_binding_meV": null, "hole_polaron_mass_m_e": null, "mean_longitudinal_polar_phonon_meV": null}, "structure": {"cell": {"a": 7.761, "c": 7.575}, "sites": [["Rb", "3a", 0, 0, 0], ["Br", "3b", 0, 0, 0.5], ["F", "18h", 0.1127, 0.8873, 0.6469]], "relaxed_in": "r²SCAN", "starting_structure": "a calculated one from the Materials Cloud three-dimensional crystals database, as copied in the data set Massive Atomic Diversity"}, "ground_state": {"method": "r²SCAN", "program": "dft", "energy_above_hull_meV_per_atom": 0, "magnetic_order": "none"}, "notes_on_the_results": {"notes": ["A vibration at Γ is imaginary, at 39i cm⁻¹, so the crystal would distort. That vibration's kinetic energy is 100% F.", "ε∞ is 2.34. What follows is for the undistorted crystal, and leaves out any vibration that stays imaginary with the long wave's own field. By the others, 1/ε∞ − 1/ε₀, as a mean over directions, is 0.276. The longitudinal polar modes that screen most lie between 12 and 74 meV. One mean stands for them only roughly. Of all this, only ε∞ counts as a value.", "Electrons, at the zone-boundary point k = (0.5, 0, 0.5): the conductivity mass is 2.5, and α uses ⟨√m⟩² = 6.8. Summed over the polar modes, α is 15.84, and with a mean phonon of 34 meV the length √(ħ/2mω) is 4.1 Å. The polaron is bound by 999 meV, and its mass is 6000. With the band's anisotropy, the coupling is taken to add to the polaron's mass as α = 19.28 would in a round band. By direction and band, the masses run from about 2.1 to 36 or more, so one mass stands for them only roughly. The polaron's binding and mass are unsure, since so strongly coupled a carrier may well trap itself and hop, which a large polaron's model doesn't describe. None of these numbers for the electrons counts as a value, since the crystal would distort, and since their band is so far from a parabola that the fitted conductivity mass may be far too light.", "Holes, at a point near k = (0, 0, 0.88): the conductivity mass is 4.6, and α uses ⟨√m⟩² = 5.2. Summed over the polar modes, α is 13.76, and with a mean phonon of 34 meV the length √(ħ/2mω) is 4.7 Å. The polaron is bound by 776 meV, and its mass is 4400. With the band's anisotropy, the coupling is taken to add to the polaron's mass as α = 15.59 would in a round band. By direction and band, the masses run from about 2.4 to 8.1 or more, so one mass stands for them only roughly. The polaron's binding and mass are unsure, since so strongly coupled a carrier may well trap itself and hop, which a large polaron's model doesn't describe. None of these numbers for the holes counts as a value, since the crystal would distort."]}, "run_times": {"this_property": ["r²SCAN DFPT Γ-point phonons, permittivity and Born charges with their ground state (8 atoms, 108 k-points, further k-points of its own for the field's response): 13 s on 16 vCPUs (AMD EPYC).", "r²SCAN single point with band energies, 6 runs (8 atoms, 108 k-points): from 5 s (bands at 8 k-points) to 11 s (bands at 98 k-points) on 4 vCPUs (AMD EPYC), summing to 46 s.", "Together these used 6.5 vCPU-minutes."]}}